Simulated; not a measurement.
{"formula": "ZnFeO(BO3)", "space_group": "Pmc2_1", "property": "band gap", "method": {"name": "HSE06, without phonons or spin–orbit coupling", "program": "dft", "known_error": "In our tests on 44 magnetic insulators of 3d metals, HSE06 missed the measured gap, mostly an edge of absorption, by 0.7 eV on average, and was usually too wide."}, "notes": ["Whether the gap is direct is judged in the zone of the magnetic cell, which is twice as large as the crystal's primitive cell and folds its bands.", "Excitations within a partly filled d shell can absorb light far below this gap.", "The remaining notes are on the crystal's structure and ground state.", "r²SCAN+U can choose the wrong magnetic order, or give one to a crystal that really has none."], "values": {"band_gap_eV": 3.1, "gap_type": "indirect", "least_direct_gap_eV": 3.16, "sizes_of_the_largest_moments_within_atomic_spheres_μB": {"Fe": 3.98}}, "structure": {"cell": {"a": 3.133, "b": 9.369, "c": 9.255}, "sites": [["Zn", "2a", 0, 0.0572, 0], ["Zn", "2a", 0, 0.316, 0.484], ["Fe", "2b", 0.5, 0.1767, 0.717], ["Fe", "2b", 0.5, 0.4448, 0.2049], ["B", "2a", 0, 0.3733, 0.9355], ["B", "2b", 0.5, 0.1301, 0.2621], ["O", "2a", 0, 0.1324, 0.6008], ["O", "2a", 0, 0.2437, 0.8686], ["O", "2a", 0, 0.3841, 0.0845], ["O", "2a", 0, 0.4995, 0.8561], ["O", "2b", 0.5, 0.0036, 0.3414], ["O", "2b", 0.5, 0.1272, 0.1164], ["O", "2b", 0.5, 0.2619, 0.3333], ["O", "2b", 0.5, 0.3692, 0.6265]], "relaxed_in": "r²SCAN+U (U = 2.5 eV on Fe)", "starting_structure": "a calculated one from the Alexandria database"}, "ground_state": {"method": "r²SCAN+U", "program": "dft", "energy_above_hull_meV_per_atom": 43, "band_gap_eV": 2.0, "magnetic_order": "antiferromagnetic"}, "run_times": {"this_property": ["HSE06 single point with band energies (56 atoms, 16 k-points, bands at 2 k-points, spin-polarised): 90 s on 32 vCPUs (AMD EPYC)."]}}